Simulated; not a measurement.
{"formula": "C4H10Cl4O2W", "space_group": "Cc", "property": "magnetic ground state among collinear orders", "method": {"name": "r²SCAN+rVV10", "program": "dft", "known_error": "On insulators without a U in our tests, it told rightly whether a magnet has a net moment or is an antiferromagnet in 124 of 135, missed measured ordered moments by 0.4 μB on average, and gave an order to 9 of 22 that really have none. Its competing phases and elements may have used any of our builds. Put on one zero, their energies agreed within 0.13 meV per atom in nine of ten, but about one magnetic run in fifty ended in another state."}, "notes": ["The moments are spins alone, and a site's is that within a sphere whose radius is about 0.4 of its atom's shortest bond.", "A label such as Cl1 counts that element's sites, in the structure's order.", "The values with spin–orbit coupling rest on a further run, with no atom moved and the spins started along c. All the others leave it out.", "Without a U, the gap in r²SCAN+rVV10 of a compound with moments on an open d shell can be several times too narrow.", "The magnetic orders were compared without spin–orbit coupling, which is strong on W, and can change which is lowest."], "caution": "Some of these results are doubtful; see the notes after them.", "values": {"magnetic_order": "ferromagnetic", "kind_of_order_is_decided_in_this_method": false, "net_moment_μB_per_formula_unit": 2.0, "magnetisation_T": 0.09, "site_moments_μB": {"W": 1.0, "Cl1": 0.05, "Cl2": 0.06}, "with_spin_orbit": {"sizes_of_spin_moments_μB": {"W": 0.98}, "net_spin_moment_μB_per_formula_unit": 1.96}, "without_it_on_the_same_k_points": {"sizes_of_spin_moments_μB": {"W": 1.0}, "net_spin_moment_μB_per_formula_unit": 2.0}, "list_of_orders": [{"order": "parallel spins", "energy_meV_per_magnetic_atom": 0}, {"order": "spins opposed in half of the W–W pairs at 6.90 Å and all at 7.01 Å", "energy_meV_per_magnetic_atom": 0.3}, {"order": "spins opposed in none of the W–W pairs at 6.90 Å and half at 7.01 Å", "energy_meV_per_magnetic_atom": 0.5}, {"order": "spins opposed in all of the W–W pairs at 6.90 Å and all at 7.01 Å", "energy_meV_per_magnetic_atom": 0.5}]}, "structure": {"cell": {"a": 8.067, "b": 11.187, "c": 11.489, "beta": 89.55}, "sites": [["W", "4a", -0.0001, 0.23, 0.0021], ["H", "4a", 0.0095, 0.3128, 0.4986], ["H", "4a", 0.082, 0.1132, 0.4011], ["H", "4a", 0.1065, 0.2068, 0.5925], ["H", "4a", 0.1088, 0.4664, 0.623], ["H", "4a", 0.1733, 0.2397, 0.33], ["H", "4a", 0.2133, 0.3588, 0.7135], ["H", "4a", 0.2841, 0.0184, 0.8463], ["H", "4a", 0.3262, 0.4791, 0.6472], ["H", "4a", 0.3888, 0.0932, 0.2615], ["H", "4a", 0.4983, 0.015, 0.3732], ["C", "4a", 0.1224, 0.2619, 0.5145], ["C", "4a", 0.1682, 0.1878, 0.4104], ["C", "4a", 0.2234, 0.4174, 0.6378], ["C", "4a", 0.3792, 0.9493, 0.8467], ["O", "4a", 0.2571, 0.3455, 0.5353], ["O", "4a", 0.332, 0.1395, 0.4322], ["Cl", "4a", 0.1513, 0.0743, 0.0816], ["Cl", "4a", 0.2378, 0.3386, 0.9584], ["Cl", "4a", 0.4497, 0.1731, 0.6797], ["Cl", "4a", 0.478, 0.3588, 0.3179]], "relaxed_in": "r²SCAN+rVV10", "starting_structure": "a measured one from the Crystallography Open Database"}, "ground_state": {"method": "r²SCAN+rVV10", "program": "dft", "energy_above_hull_meV_per_atom": 163}, "notes_on_the_results": {"notes": ["By their coarse meshes of k-points, the list's energies can be several meV off.", "The lowest orders that were compared lie within 1 meV per magnetic atom of each other, so in this method the crystal would order only below about 10 K, if at all, unless other pairs of spins couple more strongly.", "The magnetic order is undecided, since the lowest states are too close to rank with confidence. One of them has opposed spins and no net moment, and the values are for another.", "This is the lowest state found from nine collinear starts. The list's distances and energies, per W, are from rougher runs with fewer k-points, on the structure relaxed from parallel spins. With the full k-points, and relaxed only where that promised a gain, the best other state lies 0.3 meV per W higher. The list leaves out further states, from +0.6 up."]}}